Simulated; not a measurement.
{"formula": "C14H22Cl4N2NiO10", "space_group": "P-1", "property": "effective masses", "method": {"name": "r²SCAN+rVV10 without spin–orbit coupling or phonons, as the bare bands' conductivity masses, averaged over each edge's carriers at 300 K", "program": "The DFT code and BoltzTraP2 26.3.1"}, "notes": ["A carrier's mass is the harmonic mean over directions.", "The distance to the next band is the least at one k-point, among the states within 0.1 eV of the edge.", "A density-of-states mass is that of one band with both spins which would hold as many carriers.", "The moments are held in their order, which a real crystal may have lost at 300 K. Another order, even of nearly the same energy, can halve or double a heavy mass.", "Values are capped at 50 mₑ. A heavier mass is only rough, and the interpolation's noise can make it far too light.", "Coordinates of k are in the reciprocal axes of the conventional cell.", "The remaining notes are on the crystal's structure and ground state.", "Without a U, the gap in r²SCAN+rVV10 of a compound with moments on an open d shell can be several times too narrow.", "r²SCAN+rVV10 can choose the wrong magnetic order, or give one to a crystal that really has none."], "caution": "Some of these results are doubtful; see the notes after them.", "values": {"electron_mass_mₑ": 42, "electron_masses_by_direction_mₑ": {"along a": 15, "at 11° from [111]": "over 50", "at 12° from [01−1]": "over 50"}, "electron_density_of_states_mass_mₑ": 9.4, "effective_density_of_conduction_states_at_300_K_per_cm3": 7.2e+20, "conduction_bottom_at": "zone-boundary point k = (−0.5, 0.5, 0.5)", "distance_to_the_next_conduction_band_of_its_spin_eV": 0.21, "distance_to_the_conduction_bottom_of_the_other_spin_eV": 0.29, "hole_mass_mₑ": "over 50", "hole_masses_by_direction_mₑ": {"along b": 19, "at 2° from [10−1]": "over 50", "at 21° from the normal to the bc plane": "over 50"}, "hole_density_of_states_mass_mₑ": 11, "effective_density_of_valence_states_at_300_K_per_cm3": 9.5e+20, "valence_top_at": "zone-boundary point k = (−0.5, 0.5, 0.5)", "distance_to_the_next_valence_band_of_its_spin_eV": 0.16, "distance_to_the_valence_top_of_the_other_spin_eV": 0.22}, "structure": {"cell": {"a": 5.665, "b": 8.355, "c": 11.782, "alpha": 95.61, "beta": 102.07, "gamma": 100.45}, "sites": [["N", "2i", 0.0271, 0.5596, 0.8254], ["H", "2i", 0.0241, 0.6205, 0.3191], ["H", "2i", 0.0793, 0.946, 0.2226], ["H", "2i", 0.1362, 0.2519, 0.2244], ["H", "2i", 0.1083, 0.3787, 0.9276], ["H", "2i", 0.2608, 0.6457, 0.2412], ["H", "2i", 0.2385, 0.4881, 0.3324], ["H", "2i", 0.3099, 0.9059, 0.1731], ["H", "2i", 0.2824, 0.5825, 0.9846], ["H", "2i", 0.3499, 0.4663, 0.8648], ["H", "2i", 0.3392, 0.155, 0.9222], ["H", "2i", 0.4843, 0.1476, 0.048], ["Ni", "1a", 0, 0, 0], ["C", "2i", 0.01, 0.7156, 0.8402], ["C", "2i", 0.1342, 0.5552, 0.2727], ["C", "2i", 0.2029, 0.4934, 0.9061], ["C", "2i", 0.2556, 0.0602, 0.6901], ["C", "2i", 0.3807, 0.0287, 0.5907], ["C", "2i", 0.4199, 0.1458, 0.517], ["C", "2i", 0.4583, 0.8821, 0.5718], ["O", "2i", 0.0273, 0.0164, 0.6673], ["O", "2i", 0.1473, 0.8211, 0.9211], ["O", "2i", 0.139, 0.9206, 0.1499], ["O", "2i", 0.3258, 0.1633, 1.0051], ["O", "2i", 0.3967, 0.1286, 0.7872], ["Cl", "2i", 0.3033, 0.3211, 0.5332], ["Cl", "2i", 0.3983, 0.7342, 0.6609]], "relaxed_in": "r²SCAN+rVV10", "starting_structure": "a measured one from the Crystallography Open Database"}, "ground_state": {"method": "r²SCAN+rVV10", "program": "dft", "energy_above_hull_meV_per_atom": 217, "magnetic_order": "ferromagnetic", "kind_of_order_is_decided_in_this_method": false}, "notes_on_the_results": {"notes": ["Electrons, whose edge lies at the zone-boundary point k = (−0.5, 0.5, 0.5): 15.4 mₑ along a, 240 at 11° from [111] and 630 at 12° from [01−1], with a harmonic mean of 42.3. Their density-of-states mass, that of one band with both spins which would hold as many carriers as all their valleys do, is 9.38 mₑ. At the edge's own wavevector, the next band of its spin lies 0.38 eV higher. Among the states within 0.1 eV of the edge, that vertical distance falls to about 0.21 eV. The other spin's edge lies about 0.29 eV higher.", "Holes, whose edge lies at the zone-boundary point k = (−0.5, 0.5, 0.5): 19.0 mₑ along b, 430 at 2° from [10−1] and 7200 at 21° from the normal to the bc plane, with a harmonic mean of 54. Their density-of-states mass, that of one band with both spins which would hold as many carriers as all their valleys do, is 11.2 mₑ. At the edge's own wavevector, the next band of its spin lies 0.23 eV lower. Among the states within 0.1 eV of the edge, that vertical distance falls to about 0.16 eV. The other spin's edge lies about 0.22 eV lower.", "HSE06 puts the conduction bottom at zone-boundary point k = (0, 0.5, 0), so the electrons' masses may differ from these.", "HSE06 puts the valence top at zone-boundary point k = (0, 0.5, 0), so the holes' masses may differ from these.", "The remaining notes are on the crystal's structure and ground state.", "Its volume ends 6% smaller than in the measured structure from which it began. The calculation leaves out thermal and zero-point expansion.", "The magnetic order is undecided, since the lowest states are too close to rank with confidence."], "on_the_method": {"known_error": "We have no test on magnets or on crystals of molecules or on bands as narrow as its electrons' and holes', whose masses depend strongly on the functional, and whose real carriers often hop as small polarons."}}, "run_times": {"this_property": ["r²SCAN+rVV10 single point with band energies, 5 runs (53 atoms, 96 k-points, spin-polarised): from 69 s (bands at 36 k-points) to 3.2 min (bands at 320 k-points) on 16 vCPUs (Intel Xeon), summing to 9.3 min.", "BoltzTraP2, band interpolation and Boltzmann transport (53 atoms, 13 bands, 58 irreducible k-points): 5 s on 4 vCPUs (AMD EPYC).", "Together these used 2.5 vCPU-hours."]}}